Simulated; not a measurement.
{"material": "amorphous Mg₀.₉P₀.₁O₁.₁₅ on GaN", "family": "amorphous insulators on GaN and silicon carbide", "design": {"channel": "GaN", "host": "Mg", "guest": "P", "share": 0.1, "nitrogen": 0}, "what": "one cell of amorphous Mg₀.₉P₀.₁O₁.₁₅", "formula": "Mg54O69P6", "method": "Quenched from the melt with the learned potential PET-MAD, which also gave the vibrations, and relaxed with its cell in r²SCAN (our DFT code). The gap with vibrations is from one snapshot, so its difference from the gap at rest is noisy. A gap is at Γ. It passes over one filled level for every 20 anions, and up to as many empty ones that are spread over fewer than ten atoms. The optical permittivity is from r²SCAN in VASP.", "check_against_measurements": {"summary": "Barriers for holes were compared with 18 photoemission values from three groups, mostly of simple oxides on GaN. A change of insulator within one group's values was 0.63 eV off, against 1.03 eV for predicting no change, but among the metal oxides alone it was hardly better than predicting no change. Barriers for electrons failed the same check (1.6 eV off, no better than no change), and oxynitrides, the interface's own dipole and the other properties are unchecked.", "properties": {"barrier for holes": {"bar": "missed, with an error in a change of 0.63 eV, where 0.5 was allowed and predicting no change gives 1.03", "least_change_taken_as_resolved": "0.65 eV"}}, "failed": {"barrier for electrons": "an error in a change of 1.63 eV, against a bar of 0.50 and 1.60 for predicting no change"}}, "known_limit": "Against 12 measured cases on GaN and SiC, ten of this method's conduction edges were within about 0.8 eV, as often high as low. MgO's was about 3 eV too low, and that of an oxide of Al and Ti 1.5 eV too high. So a change in the barrier for electrons between insulators was no better than predicting none.", "caveats": ["By our own rule, a cell is partly crystallised if its cations' strongest Bragg peak is over half a perfect crystal's. Glassy ones have 0.15 to 0.4 of it, and some lie between.", "The hybrid's gaps of these glasses can miss those of real films by about 2 eV either way. Silica's is 9.9 eV against a measured 8.9 (Afanas'ev and Stesmans, 2000), and MgO's barriers on GaN are 2.3 eV for holes and 0.1 for electrons, against a measured 1.2 and 2.8 (Supardan and colleagues, 2019)."], "quench_ps": 14.4, "partly_crystallised": false, "density_g_cm3": 2.774, "optical_permittivity_zz": 2.688, "gap_ev": {"r2scan": 3.706, "hse06": 4.71, "dielectric_dependent_pbe0": 6.604, "dielectric_dependent_pbe0_with_vibrations": 6.142}, "cations": {"Mg": {"anions_around": 4.352, "median_bond_angstrom": 1.992}, "P": {"anions_around": 4.0, "median_bond_angstrom": 1.541}}, "largest_force_left_ev_angstrom": 0.04, "structure_from_learned_potential": {"lattice_angstrom": [[11.617, 0.0, 0.0], [0.0, 11.617, 0.0], [0.0, 0.0, 11.617]], "sites_fractional": [["O", 0.3469, 0.8474, 0.0784], ["O", 0.2858, 0.7952, 0.6329], ["O", 0.4213, 0.0465, 0.0932], ["Mg", 0.7526, 0.8738, 0.8868], ["O", 0.3599, 0.4673, 0.9932], ["Mg", 0.0468, 0.4058, 0.2113], ["O", 0.9849, 0.1442, 0.8706], ["O", 0.5158, 0.4974, 0.4304], ["Mg", 0.393, 0.6766, 0.0374], ["O", 0.4825, 0.6501, 0.6751], ["O", 0.196, 0.8768, 0.4558], ["O", 0.4274, 0.9817, 0.4901], ["O", 0.1707, 0.5231, 0.1885], ["O", 0.0959, 0.2826, 0.3057], ["Mg", 0.0374, 0.27, 0.7715], ["O", 0.8124, 0.105, 0.6674], ["O", 0.3011, 0.2621, 0.1181], ["Mg", 0.3662, 0.4513, 0.1847], ["O", 0.7873, 0.7589, 0.0136], ["Mg", 0.5549, 0.5578, 0.2653], ["Mg", 0.5565, 0.9194, 0.401], ["Mg", 0.2448, 0.1, 0.0946], ["O", 0.5307, 0.5886, 0.9564], ["Mg", 0.0587, 0.0208, 0.9536], ["Mg", 0.699, 0.0995, 0.0444], ["Mg", 0.5965, 0.5226, 0.6946], ["Mg", 0.5096, 0.6412, 0.5142], ["Mg", 0.3587, 0.9542, 0.6405], ["Mg", 0.4029, 0.38, 0.4596], ["O", 0.2259, 0.0204, 0.9433], ["O", 0.7006, 0.3616, 0.3381], ["Mg", 0.7385, 0.0681, 0.2888], ["Mg", 0.9527, 0.4824, 0.9439], ["Mg", 0.2109, 0.3467, 0.9971], ["O", 0.8361, 0.2102, 0.2595], ["Mg", 0.2285, 0.1979, 0.5753], ["O", 0.1978, 0.2959, 0.839], ["Mg", 0.5403, 0.7816, 0.7574], ["Mg", 0.2648, 0.2608, 0.307], ["Mg", 0.9543, 0.7424, 0.0005], ["O", 0.1029, 0.3101, 0.6149], ["O", 0.0283, 0.8822, 0.052], ["O", 0.9881, 0.6286, 0.137], ["Mg", 0.7546, 0.3782, 0.896], ["O", 0.2089, 0.0076, 0.2275], ["Mg", 0.3306, 0.8922, 0.9012], ["Mg", 0.4922, 0.1339, 0.5036], ["O", 0.9079, 0.5897, 0.6354], ["Mg", 0.6717, 0.4581, 0.476], ["Mg", 0.0469, 0.3495, 0.4589], ["Mg", 0.8214, 0.1214, 0.8422], ["P", 0.8526, 0.9766, 0.6581], ["O", 0.2992, 0.422, 0.3401], ["O", 0.3253, 0.7226, 0.8822], ["Mg", 0.7043, 0.7224, 0.3924], ["Mg", 0.2057, 0.5524, 0.3649], ["Mg", 0.4621, 0.2159, 0.0439], ["O", 0.7886, 0.4871, 0.0269], ["Mg", 0.9553, 0.2331, 0.0178], ["Mg", 0.8264, 0.4553, 0.6887], ["O", 0.8801, 0.9369, 0.7819], ["O", 0.9125, 0.3784, 0.8133], ["O", 0.6898, 0.372, 0.6157], ["O", 0.5325, 0.7528, 0.4004], ["P", 0.1188, 0.6413, 0.162], ["Mg", 0.2741, 0.1418, 0.8329], ["O", 0.8588, 0.7393, 0.4533], ["O", 0.1878, 0.1189, 0.4318], ["O", 0.4518, 0.921, 0.7824], ["P", 0.4803, 0.4677, 0.9291], ["Mg", 0.8585, 0.9006, 0.4307], ["Mg", 0.2262, 0.3967, 0.7036], ["Mg", 0.0775, 0.9982, 0.4695], ["O", 0.1803, 0.6895, 0.0554], ["O", 0.1997, 0.5566, 0.7473], ["O", 0.4357, 0.1825, 0.8742], ["P", 0.8282, 0.323, 0.3257], ["Mg", 0.3918, 0.7429, 0.3136], ["O", 0.6763, 0.6125, 0.5466], ["O", 0.8815, 0.4211, 0.251], ["Mg", 0.6651, 0.3525, 0.1071], ["O", 0.0396, 0.1141, 0.1045], ["Mg", 0.5423, 0.066, 0.8034], ["O", 0.6998, 0.6503, 0.2402], ["O", 0.0552, 0.5083, 0.4068], ["Mg", 0.9428, 0.9806, 0.1621], ["P", 0.2157, 0.7662, 0.5244], ["O", 0.1469, 0.7271, 0.2575], ["O", 0.7844, 0.2344, 0.9785], ["Mg", 0.7089, 0.6282, 0.9215], ["O", 0.1045, 0.7077, 0.5626], ["Mg", 0.7838, 0.7138, 0.6295], ["O", 0.7151, 0.5095, 0.8043], ["O", 0.5618, 0.37, 0.9674], ["Mg", 0.5598, 0.2574, 0.2957], ["O", 0.4079, 0.6245, 0.1984], ["O", 0.0472, 0.3784, 0.0401], ["Mg", 0.4618, 0.2806, 0.7326], ["P", 0.4432, 0.9246, 0.1345], ["O", 0.6832, 0.0291, 0.8905], ["O", 0.9674, 0.9957, 0.3343], ["O", 0.6039, 0.1931, 0.144], ["O", 0.9576, 0.9691, 0.5775], ["O", 0.5556, 0.1599, 0.6586], ["O", 0.4615, 0.4473, 0.7985], ["O", 0.4257, 0.9119, 0.2675], ["O", 0.5287, 0.4064, 0.1961], ["Mg", 0.0742, 0.1213, 0.276], ["Mg", 0.1752, 0.8658, 0.1415], ["O", 0.7615, 0.9001, 0.6003], ["Mg", 0.9705, 0.6259, 0.4816], ["Mg", 0.3022, 0.0045, 0.3719], ["O", 0.781, 0.99, 0.1379], ["Mg", 0.183, 0.6318, 0.8999], ["O", 0.8786, 0.3168, 0.4475], ["O", 0.6963, 0.7502, 0.7896], ["O", 0.2899, 0.6826, 0.4479], ["Mg", 0.3308, 0.6571, 0.7281], ["O", 0.3498, 0.3252, 0.6109], ["O", 0.5573, 0.8726, 0.0993], ["Mg", 0.0455, 0.6183, 0.7147], ["O", 0.2622, 0.0788, 0.6821], ["Mg", 0.8241, 0.5658, 0.1707], ["Mg", 0.7123, 0.8286, 0.1613], ["O", 0.4167, 0.2246, 0.3834], ["O", 0.0145, 0.6333, 0.884], ["Mg", 0.7014, 0.2048, 0.5749], ["O", 0.7122, 0.8986, 0.3374], ["O", 0.6411, 0.1331, 0.4178]]}, "structure_after_r2scan": {"lattice_angstrom": [[11.966, 0.145, 0.075], [0.145, 11.303, -0.255], [0.075, -0.255, 11.524]], "sites_fractional": [["O", 0.3462, 0.8496, 0.0667], ["O", 0.2894, 0.7952, 0.6217], ["O", 0.4097, 0.0543, 0.1054], ["Mg", 0.7535, 0.888, 0.8759], ["O", 0.3764, 0.4689, 0.9812], ["Mg", 0.059, 0.3863, 0.1954], ["O", 0.9733, 0.1482, 0.8785], ["O", 0.5311, 0.4482, 0.5141], ["Mg", 0.3598, 0.6602, 0.023], ["O", 0.4873, 0.6428, 0.6716], ["O", 0.2147, 0.8801, 0.4379], ["O", 0.4384, 0.9676, 0.4902], ["O", 0.1342, 0.5354, 0.2337], ["O", 0.094, 0.296, 0.3252], ["Mg", 0.0358, 0.2717, 0.7894], ["O", 0.8069, 0.0854, 0.6637], ["O", 0.3, 0.2888, 0.1189], ["Mg", 0.367, 0.4419, 0.2051], ["O", 0.7935, 0.7882, 0.0043], ["Mg", 0.5427, 0.5941, 0.226], ["Mg", 0.5413, 0.8835, 0.3834], ["Mg", 0.248, 0.1251, 0.102], ["O", 0.5191, 0.6132, 0.9332], ["Mg", 0.057, 0.0353, 0.9605], ["Mg", 0.7009, 0.1103, 0.0565], ["Mg", 0.5919, 0.4855, 0.6823], ["Mg", 0.5232, 0.6219, 0.5092], ["Mg", 0.3788, 0.9407, 0.6452], ["Mg", 0.3999, 0.3649, 0.4805], ["O", 0.2203, 0.0305, 0.9573], ["O", 0.7149, 0.3613, 0.3084], ["Mg", 0.7501, 0.0613, 0.3216], ["Mg", 0.9632, 0.5001, 0.9418], ["Mg", 0.2217, 0.3801, 0.9909], ["O", 0.8679, 0.203, 0.3143], ["Mg", 0.216, 0.1759, 0.5989], ["O", 0.199, 0.2999, 0.8416], ["Mg", 0.5301, 0.7499, 0.7969], ["Mg", 0.2539, 0.2519, 0.3388], ["Mg", 0.953, 0.7582, 0.9836], ["O", 0.0905, 0.2921, 0.6318], ["O", 0.0342, 0.8919, 0.0465], ["O", 0.9991, 0.6512, 0.1176], ["Mg", 0.7559, 0.4015, 0.9132], ["O", 0.2067, 0.0385, 0.2327], ["Mg", 0.3237, 0.8975, 0.8954], ["Mg", 0.4988, 0.1223, 0.5055], ["O", 0.8915, 0.5973, 0.631], ["Mg", 0.6907, 0.438, 0.4742], ["Mg", 0.0388, 0.344, 0.4846], ["Mg", 0.8173, 0.1343, 0.8406], ["P", 0.8827, 0.9692, 0.6558], ["O", 0.3027, 0.4168, 0.361], ["O", 0.3069, 0.7264, 0.87], ["Mg", 0.7033, 0.7025, 0.364], ["Mg", 0.1871, 0.5294, 0.3956], ["Mg", 0.4562, 0.2167, 0.0513], ["O", 0.8141, 0.5288, 0.0165], ["Mg", 0.944, 0.2519, 0.0228], ["Mg", 0.8305, 0.457, 0.6995], ["O", 0.8861, 0.9281, 0.7813], ["O", 0.9084, 0.3804, 0.8244], ["O", 0.7216, 0.3588, 0.6164], ["O", 0.5149, 0.7115, 0.3703], ["P", 0.1229, 0.6375, 0.1505], ["Mg", 0.2751, 0.1443, 0.8458], ["O", 0.8708, 0.6814, 0.3462], ["O", 0.1807, 0.1202, 0.4443], ["O", 0.4581, 0.9104, 0.7949], ["P", 0.4925, 0.4783, 0.922], ["Mg", 0.8719, 0.8502, 0.3991], ["Mg", 0.2119, 0.3925, 0.6995], ["Mg", 0.0804, 0.9856, 0.4656], ["O", 0.1909, 0.6018, 0.0376], ["O", 0.1987, 0.5606, 0.7226], ["O", 0.4323, 0.1812, 0.8851], ["P", 0.8421, 0.3352, 0.3162], ["Mg", 0.353, 0.733, 0.3039], ["O", 0.6921, 0.6176, 0.5093], ["O", 0.8951, 0.4024, 0.2163], ["Mg", 0.655, 0.3569, 0.1288], ["O", 0.0187, 0.13, 0.1168], ["Mg", 0.5431, 0.0603, 0.8134], ["O", 0.6872, 0.6624, 0.1985], ["O", 0.0688, 0.5111, 0.5007], ["Mg", 0.9355, 0.9847, 0.1603], ["P", 0.2132, 0.7738, 0.5168], ["O", 0.1732, 0.7474, 0.2091], ["O", 0.7786, 0.2551, 0.0017], ["Mg", 0.7257, 0.6441, 0.9193], ["O", 0.0949, 0.7507, 0.5554], ["Mg", 0.7663, 0.7097, 0.6438], ["O", 0.7065, 0.517, 0.7996], ["O", 0.583, 0.4038, 0.9806], ["Mg", 0.5552, 0.2551, 0.3065], ["O", 0.3875, 0.6171, 0.1821], ["O", 0.0568, 0.3839, 0.0291], ["Mg", 0.4435, 0.2672, 0.7378], ["P", 0.4352, 0.926, 0.1324], ["O", 0.6868, 0.0459, 0.8954], ["O", 0.9675, 0.9759, 0.3356], ["O", 0.59, 0.2003, 0.1456], ["O", 0.9961, 0.9997, 0.6074], ["O", 0.5522, 0.1524, 0.6658], ["O", 0.4808, 0.4298, 0.7957], ["O", 0.4126, 0.9038, 0.2641], ["O", 0.5262, 0.4203, 0.2276], ["Mg", 0.0586, 0.1304, 0.2859], ["Mg", 0.1766, 0.8981, 0.1326], ["O", 0.8308, 0.8704, 0.5748], ["Mg", 0.9199, 0.5748, 0.4639], ["Mg", 0.3093, 0.0157, 0.3758], ["O", 0.7759, 0.0021, 0.1585], ["Mg", 0.1673, 0.6435, 0.8726], ["O", 0.8766, 0.3977, 0.4331], ["O", 0.6885, 0.7617, 0.7888], ["O", 0.27, 0.6705, 0.4415], ["Mg", 0.3316, 0.6548, 0.7111], ["O", 0.333, 0.3045, 0.6188], ["O", 0.5525, 0.8841, 0.1], ["Mg", 0.0509, 0.6121, 0.6565], ["O", 0.2776, 0.0633, 0.6989], ["Mg", 0.8419, 0.5958, 0.1755], ["Mg", 0.7065, 0.8374, 0.15], ["O", 0.411, 0.2028, 0.3856], ["O", 0.0101, 0.6451, 0.8634], ["Mg", 0.6961, 0.1926, 0.5892], ["O", 0.7064, 0.8825, 0.3488], ["O", 0.6429, 0.1507, 0.4252]]}, "run_times": ["r²SCAN and HSE06 on the channel's crystal in our DFT code (4 atoms): 11 s on 16 vCPUs (Intel Xeon).", "melt, quench and vibrations of the glass with PET-MAD, 6 runs (129 atoms): 1,423 to 2,950 s each on 4 vCPUs (AMD EPYC, Intel Xeon).", "r²SCAN relaxation of the glass in our DFT code, 6 runs (129 atoms): 160 to 413 s each on 16 vCPUs (Intel Xeon).", "levels of the glass in our DFT code, once with HSE06 and twice with dielectric-dependent PBE0, 6 runs (129 atoms): 601 to 779 s each on 16 vCPUs (Intel Xeon).", "melt and quench of the insulator on the channel with PET-MAD, 10 runs (310 atoms): 1,066 to 3,032 s each on 16 vCPUs (AMD EPYC, Intel Xeon).", "r²SCAN relaxation of the stack in our DFT code, 10 runs (400 atoms): 438 to 1,544 s each on 16 vCPUs (Intel Xeon)."]}